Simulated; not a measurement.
{"formula": "Sr2Si2Se5", "space_group": "P2_1/c", "property": "point defect", "of": {"defect": "Sb on Se's site", "site": ["Se", "4e", 0.0937, 0.0845, 0.9386]}, "method": {"name": "HSE06 supercell at one k-point, with the atoms held where r²SCAN+rVV10 left them after a search in PBEsol, and corrected for its size", "program": "VASP 6.6.1, with our DFT code for the band gap and the permittivities, and pydefect 0.10.1 for the correction"}, "notes": ["Charges from +1 to −1 were calculated, in a supercell of 72 atoms whose images lie 12.0 Å apart. There, at one mean-value k-point, away from Γ, VASP relaxed twelve defect structures with PBEsol, and then, with r²SCAN+rVV10, the best at each charge that the defect held. A relaxation stops, often at its first step in the second functional, once it is predicted to gain under 4 meV more in the first or 8 meV in the second, and that gain is counted. One that runs out of steps may have up to 50 meV left. The size correction (after Kumagai and Oba) uses a static permittivity of 10.3 to 12.6 by axis. Of three sites it is on the one that is lowest at a charge of −1, by 0.51 and 0.88 eV in PBEsol. Its other charges were started only there, and on another site its levels may differ. Of the five sites that Se has, only three were calculated.", "Only the nearest neighbours are listed, so longer bonds may be left out.", "The remaining notes are on the crystal's structure and ground state.", "The gap in r²SCAN+rVV10 is typically 20 to 30% too narrow, by our tests."], "caution": "Some of these results are doubtful; see the notes after them.", "structure": {"cell": {"a": 8.367, "b": 12.18, "c": 12.033, "beta": 130.97}, "sites": [["Sr", "4e", 0.0165, 0.1614, 0.4681], ["Sr", "4e", 0.4546, 0.6987, 0.521], ["Si", "4e", 0.161, 0.0507, 0.1583], ["Si", "4e", 0.49, 0.0174, 0.6911], ["Se", "4e", 0.0735, 0.2001, 0.2193], ["Se", "4e", 0.0937, 0.0845, 0.9386], ["Se", "4e", 0.2602, 0.5557, 0.9646], ["Se", "4e", 0.3311, 0.5086, 0.2872], ["Se", "4e", 0.4732, 0.7055, 0.7935]], "relaxed_in": "r²SCAN+rVV10", "starting_structure": "a guess, made by putting other elements into another crystal's structure, and relaxing or resizing it with learned potentials"}, "values": {"host_band_gap_eV": 2.85, "stable_charges": [1, 0, -1], "transition_levels": [{"charges": "+1/0", "above_valence_band_eV": 1.23, "below_conduction_band_eV": 1.62}, {"charges": "0/-1", "above_valence_band_eV": 1.24, "below_conduction_band_eV": 1.61}]}, "ground_state": {"method": "r²SCAN+rVV10", "program": "our DFT code", "energy_above_hull_meV_per_atom": 0, "magnetic_order": "none"}, "notes_on_the_results": {"notes": ["VASP then ran HSE06 on three of the defect's structures and on the perfect cell, with the atoms held. Those are the states that were stable in r²SCAN or might become so, and the hybrid hasn't tested any other charge. The valence-band top is the perfect cell's highest level, moved by r²SCAN's step from its k-point to the true top, and the gap of 2.8 eV is HSE06's by our DFT code.", "As the Fermi level rises through the gap, the defect's charge goes from +1 to 0, then −1. (+1/0) lies 1.23 eV above the valence-band top and 1.62 eV below the conduction-band bottom. (0/−1) lies 1.24 eV above the valence-band top and 1.61 eV below the conduction-band bottom.", "Counting from the valence-band top, the study from r²SCAN+rVV10's energies, in the same gap, has (+1/0) at 1.06 eV; (0/−1) at 1.29 eV.", "At a charge of −1, it has 2 Si at 2.49 to 2.53 Å, where Se had 2 Si at 2.31 to 2.35 Å, and lies 0.3 Å off the site. At a charge of 0, with one unpaired electron and 60% of the atoms' spin on one Sb, it has 2 Si at 2.55 to 2.59 Å, where Se had 2 Si at 2.31 to 2.35 Å, and lies 0.3 Å off the site. At a charge of +1, it has 2 Si at 2.58 to 2.64 Å and 1 Se at 2.67 Å, where Se had 2 Si at 2.31 to 2.35 Å, and one Se atom has moved 1.1 Å towards the defect's site.", "The charge 0 is stable by only 0.01 eV, which is within this method's error, so it may not be stable at all. HSE06 often makes so wide a gap too narrow, by a few tenths of an eV or, in the widest, by over 2 eV, so levels may lie further from one edge or both than is given, and one just inside the true gap may be missed."], "on_the_method": {"known_error": "Only two deep acceptors' levels were checked, which were 0.06 and 0.13 eV deeper than measured."}}, "run_times": {"this_property": ["Our DFT code, r²SCAN single point (36 atoms, 12 k-points): 27 s on 4 vCPUs (AMD EPYC).", "Our DFT code, r²SCAN single point (36 atoms, 54 k-points): 24 s on 16 vCPUs (AMD EPYC).", "Our DFT code, r²SCAN single point with band energies, 4 runs (36 atoms): from 17 s (12 k-points, bands at 15 k-points) to 50 s (12 k-points, bands at 55 k-points) on 16 vCPUs, summing to 2.3 min.", "Our DFT code, HSE06 single point with band energies (36 atoms, 8 k-points, bands at 6 k-points): 12 min on 32 vCPUs (Intel Xeon).", "Our DFT code, r²SCAN DFPT Γ-point phonons, permittivity and Born charges with their ground state (36 atoms, 24 k-points, further k-points of its own for the field's response): 7.5 min on 16 vCPUs (Intel Xeon).", "pydefect, finite-size charge corrections, 13 runs: 2 to 3 s each on 4 vCPUs, summing to 31 s.", "Its runs, timed or not, include those on the perfect crystal, and the semilocal search for the defect's structures."]}}